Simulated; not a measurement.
{"series": "Capture at the levels of N_O–S_O in α-quartz SiO₂", "what_changes": "the charge", "about": "These values are gathered from the members' own records, and the series may have further members that aren't given here. A pair of members is compared in the methods that have both. The methods disagree on it if two put it in opposite orders, each by more than any stated margin, and it's otherwise too close to tell if one is within that margin. Signs are counted likewise. A percentage is null where the mean size is within the margin. Agreement between methods doesn't show that they're right.", "quantities": [{"quantity": "the level above the valence band, in eV", "methods_and_checks": ["DFT, in supercells of 120 to 224 sites, with the screened hybrid HSE06, r²SCAN with 1/ε∞ of exact exchange (DD-r²SCAN), the middle-range hybrid HISS and plain r²SCAN. Each has its own band edges and its own curves, along the line between the two charges' minima. A small v is a vacancy. HSE06's levels passed their lab check, missing 55 measured ones, mostly in Si, Ge and GaN, by 0.13 eV on average (10% of the gap), while HISS's and r²SCAN's failed it. HSE06's differences within a host missed by 0.14 eV, nearly their own mean size, its only three in oxides were about 0.4 eV too shallow, and no gate oxide or silicon nitride was checked."], "members": [{"member": "(+3/+2)", "note": "Its own record has further notes. In N_O–S_O(+3), S has left its site. In N_O–S_O(+2), S has left its site. It's outside the gap in r²SCAN. The search for starts, in HSE06 or r²SCAN, met a state well under its own lowest N_O–S_O(+2), at this charge or another, in which the host had rearranged further or another defect had formed. That state wasn't taken as a start.", "HSE06": 0.17, "DD-r²SCAN": 1.93, "HISS": 0.86, "r²SCAN": -0.61}, {"member": "(+1/0)", "note": "Its own record has further notes. In N_O–S_O(+1), N has left its site.", "HSE06": 3.22, "DD-r²SCAN": 4.55, "HISS": 3.8, "r²SCAN": 2.15}], "agreement": {"margin": 0.03, "all methods": {"on_each_pair's_order": {"disagree": 0}}, "DD-r²SCAN against HSE06": {"on_each_member's_sign": {"disagree": 0}, "on_each_pair's_order": {"disagree": 0}, "mean_difference": 1.54, "mean_absolute_difference_as_percent_of_the_mean_size": 91.2, "mean_absolute_difference_in_changes_between_members_as_percent_of_their_mean_size": 14.1}, "HISS against HSE06": {"on_each_member's_sign": {"disagree": 0}, "on_each_pair's_order": {"disagree": 0}, "mean_difference": 0.635, "mean_absolute_difference_as_percent_of_the_mean_size": 37.5, "mean_absolute_difference_in_changes_between_members_as_percent_of_their_mean_size": 3.6}, "r²SCAN against HSE06": {"on_each_pair's_order": {"disagree": 0}, "mean_difference": -0.925, "mean_absolute_difference_as_percent_of_the_mean_size": 54.6, "mean_absolute_difference_in_changes_between_members_as_percent_of_their_mean_size": 9.5}}}, {"quantity": "the mean of the two charges' relaxation energies, in eV", "methods_and_checks": ["DFT, in supercells of 120 to 224 sites, with the screened hybrid HSE06, r²SCAN with 1/ε∞ of exact exchange (DD-r²SCAN), the middle-range hybrid HISS and plain r²SCAN. Each has its own band edges and its own curves, along the line between the two charges' minima. A small v is a vacancy. These missed their lab check: 20 in HSE06, mostly in GaN, were too large by 0.17 eV on average (53% of their mean), as an offset and not a factor, though changes within a host were good to 28%."], "members": [{"member": "(+3/+2)", "note": "Its own record has further notes. In N_O–S_O(+3), S has left its site. In N_O–S_O(+2), S has left its site. HSE06's and r²SCAN's rest on an extended curve.", "HSE06": 1.83, "DD-r²SCAN": 1.96, "HISS": 1.95, "r²SCAN": 1.69}, {"member": "(+1/0)", "note": "Its own record has further notes. In N_O–S_O(+1), N has left its site.", "HSE06": 3.07, "DD-r²SCAN": 3.59, "HISS": 3.5, "r²SCAN": 2.8}], "agreement": {"margin": 0.03, "all methods": {"on_each_member's_sign": {"disagree": 0}, "on_each_pair's_order": {"disagree": 0}}, "DD-r²SCAN against HSE06": {"on_each_member's_sign": {"disagree": 0}, "on_each_pair's_order": {"disagree": 0}, "mean_difference": 0.325, "mean_absolute_difference_as_percent_of_the_mean_size": 13.3, "mean_absolute_difference_in_changes_between_members_as_percent_of_their_mean_size": 31.5}, "HISS against HSE06": {"on_each_member's_sign": {"disagree": 0}, "on_each_pair's_order": {"disagree": 0}, "mean_difference": 0.275, "mean_absolute_difference_as_percent_of_the_mean_size": 11.2, "mean_absolute_difference_in_changes_between_members_as_percent_of_their_mean_size": 25.0}, "r²SCAN against HSE06": {"on_each_member's_sign": {"disagree": 0}, "on_each_pair's_order": {"disagree": 0}, "mean_difference": -0.205, "mean_absolute_difference_as_percent_of_the_mean_size": 8.4, "mean_absolute_difference_in_changes_between_members_as_percent_of_their_mean_size": 10.5}}}, {"quantity": "the classical barrier to capturing a hole, in eV, where the level is in the gap and the curves give one under 2.5", "methods_and_checks": ["DFT, in supercells of 120 to 224 sites, with the screened hybrid HSE06, r²SCAN with 1/ε∞ of exact exchange (DD-r²SCAN), the middle-range hybrid HISS and plain r²SCAN. Each has its own band edges and its own curves, along the line between the two charges' minima. A small v is a vacancy. These missed their lab check: half of 16 in HSE06 were 0.12 to 2.3 eV where the measured activation energy is under 0.09, so a high one doesn't show that the real capture is slow."], "members": [{"member": "(+3/+2)", "note": "Its own record has further notes. In N_O–S_O(+3), S has left its site. In N_O–S_O(+2), S has left its site.", "DD-r²SCAN": 0.02}, {"member": "(+1/0)", "note": "Its own record has further notes. In N_O–S_O(+1), N has left its site.", "HSE06": 0.0, "HISS": 0.0, "r²SCAN": 0.06}]}]}